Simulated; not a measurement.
{"formula": "NiAsP", "space_group": "P2_1/c", "property": "band gap", "method": {"name": "HSE06, without phonons or spin–orbit coupling", "program": "dft", "known_error": "In our tests HSE06 closed several narrow gaps, of up to 0.3 eV, and an optical one of 0.75 eV. A zero can also be false where the real crystal has a lower symmetry."}, "structure": {"cell": {"a": 5.754, "b": 5.609, "c": 5.748, "beta": 104.4}, "sites": [["Ni", "4e", 0.2372, 0.01, 0.2452], ["As", "4e", 0.3482, 0.6247, 0.1518], ["P", "4e", 0.1443, 0.1264, 0.8555]], "relaxed_in": "r²SCAN", "starting_structure": "a calculated one from the Alexandria database"}, "values": {"band_gap_eV": 0.0}, "ground_state": {"method": "r²SCAN", "program": "dft", "energy_above_hull_meV_per_atom": 17, "band_gap_eV": 0.0, "magnetic_order": "none"}, "run_times": {"this_property": ["HSE06 single point with band energies (12 atoms, 90 k-points, bands at 10 k-points): 28 s on 16 vCPUs (AMD EPYC)."]}}